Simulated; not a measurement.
{"formula": "CuZn13", "space_group": "C2/m", "property": "orbital make-up of the electronic states", "method": {"name": "r²SCAN, with Löwdin's projections of the states", "program": "our DFT code", "known_error": "In our tests on 61 crystals, our DFT code and VASP agreed within 0.05 eV on a centre and 1 point on a share nine times in ten, but another choice of orbitals often changes a share by 10 to 60% of itself, and typically moves a centre by 0.1 eV, or by 0.3 for an early metal's d and 0.7 for a metal's p."}, "notes": ["Our DFT code projects the states on free atoms' orbitals, made orthogonal by Löwdin's method, and our own script averages over energy, so counts and shares are approximate.", "A shell's centre is the mean energy of the middle 80% of its filled states, over all its element's atoms, and its marks are the means around their 10% and 90% points. Its count includes its share of the bonds, so a formally empty shell has one too.", "In our tests against measurement (in arXiv:1505.05245 and arXiv:2007.11150), r²SCAN put the d states of Zn and Cd 1.6 to 3.2 eV too high.", "Energies are from the Fermi level, and states are counted down to −12 eV, or −17 for Zn 3d. A shell may have gaps between its marks, so its centre is a mean and needn't be a level. Weight in a distant band can pull a mark far out, and the centre too.", "Densities of states are of both spins, and are converged to about 5%, except beside narrow peaks and in dips. Those at the Fermi level are averaged over about 0.1 eV, so beside a steep edge they take in its tail."], "caution": "Some of these results are doubtful; see the notes after them.", "structure": {"cell": {"a": 10.724, "b": 7.372, "c": 5.111, "beta": 102.13}, "sites": [["Cu", "2a", 0, 0, 0], ["Zn", "2c", 0, 0, 0.5], ["Zn", "4i", 0.2193, 0, 0.8553], ["Zn", "4i", 0.3912, 0, 0.5783], ["Zn", "8j", 0.0849, 0.3076, 0.8302], ["Zn", "8j", 0.1758, 0.1784, 0.3079]], "relaxed_in": "r²SCAN", "starting_structure": "a calculated one, made by putting other elements into a structure from the Materials Project or the Crystallography Open Database and relaxing it with the learned potential PET-OMat"}, "values": {"filled_shells": {"Cu 3d": {"electrons_per_atom": 9.8, "centre_eV": -4.18, "lower_mark_eV": -5.2, "upper_mark_eV": -3.3}, "Zn 3d": {"electrons_per_atom": 10.0, "centre_eV": -8.17, "lower_mark_eV": -8.9, "upper_mark_eV": -7.6}}, "states_at_the_fermi_level_per_eV_per_atom": 0.24, "mean_states_per_eV_per_atom_in_ranges_from_the_fermi_level": {"−1.5 to 0 eV": 0.21, "−0.3 to 0 eV": 0.22, "0 to 0.3 eV": 0.25, "0 to 1.5 eV": 0.28}, "shares_at_the_fermi_level_percent": {"Zn 3d": 3, "Cu 3d": 2, "the rest": 95}, "states_at_the_fermi_level_per_eV_per_atom_of_its_element": {"Cu 3d": 0.081, "Zn 3d": 0.007}}, "ground_state": {"method": "r²SCAN", "program": "our DFT code", "energy_above_hull_meV_per_atom": 28, "magnetic_order": "none"}, "notes_on_the_results": {"notes": ["Within 1.5 eV of the Fermi level the density of states, per eV and atom and averaged over about 0.1 eV, is highest (0.30) at +1.30 eV. Within 1.5 eV of the Fermi level it is lowest (0.19) at −0.90 eV.", "The rest of the states lies in shells that aren't named, such as most elements' outer s, or in no orbital, as between the atoms. At the Fermi level it is so large that the named shells are a poor description. Most metals' empty p shells aren't projected on, so their neighbours' counts and shares take in part of that weight."]}, "run_times": {"this_property": ["Our DFT code, r²SCAN single point with density of states (14 atoms, 252 k-points, 1,573-point k-mesh for the density of states): 51 s on 16 vCPUs (AMD EPYC)."]}}